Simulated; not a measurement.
{"formula": "Rb3Ca2CuCl9", "space_group": "C2/m", "property": "refractive index and optical absorption", "method": {"name": "r²SCAN+rVV10 by independent particles, moved to HSE06's gap, without excitons, local fields, phonons or spin–orbit coupling", "program": "dft", "known_error": "We have no test on magnets, and in our tests on 54 other crystals with direct gaps over 1.2 eV, it missed the refractive index measured below the gap by 3% on average."}, "notes": ["The onsets share the error of HSE06's gap. In our tests on 44 magnetic insulators of 3d metals, HSE06 missed the measured gap, mostly an edge of absorption, by 0.7 eV on average, and was usually too wide.", "Coordinates of k are in the reciprocal axes of the conventional cell.", "The remaining notes are on the crystal's structure and ground state.", "Without a U, the gap in r²SCAN+rVV10 of a compound with moments on an open d shell can be several times too narrow.", "r²SCAN+rVV10 can choose the wrong magnetic order, or give one to a crystal that really has none."], "caution": "Some of these results are doubtful; see the notes after them.", "structure": {"cell": {"a": 12.581, "b": 7.325, "c": 8.935, "beta": 92.81}, "sites": [["Rb", "2a", 0, 0, 0], ["Rb", "4i", 0.3436, 0, 0.3227], ["Ca", "4i", 0.3272, 0, 0.8152], ["Cu", "2c", 0, 0, 0.5], ["Cl", "2b", 0, 0.5, 0], ["Cl", "4e", 0.25, 0.25, 0], ["Cl", "4i", 0.1266, 0, 0.6869], ["Cl", "8j", 0.1018, 0.2416, 0.3633]], "relaxed_in": "r²SCAN+rVV10", "starting_structure": "a calculated one from the Alexandria database"}, "values": {"refractive_index_at_long_wavelengths": 1.66, "electronic_permittivity": 2.76, "refractive_index_at_589_nm": 1.69, "refractive_index_at_589_nm_by_polarisation": {"along b": 1.68, "at 36° from a": 1.68, "at 39° from c": 1.71}, "birefringence_at_long_wavelengths": 0.029, "birefringence_at_589_nm": 0.035, "abbe_number": null, "onset_of_direct_absorption_at_1_per_μm_eV": 3.62, "onset_above_band_gap_eV": 0.98, "onset_of_direct_absorption_at_10_per_μm_eV": 3.89, "direct_absorption_at_589_nm_per_μm": 0, "efficiency_of_an_ideal_solar_cell_0.5_μm_thick_by_direct_absorption_percent": 1.7}, "ground_state": {"method": "r²SCAN+rVV10", "program": "dft", "energy_above_hull_meV_per_atom": 39, "magnetic_order": "ferromagnetic", "kind_of_order_is_decided_in_this_method": false}, "notes_on_the_results": {"notes": ["Every transition is moved up by 2.00 eV, which makes the least direct gap 2.72 eV, as in HSE06. The band gap in HSE06 is 2.63 eV, and without phonons nothing is absorbed between the two.", "The transition across r²SCAN+rVV10's least direct gap, at the zone-boundary point k = (1, 0, −0.5), is forbidden or nearly so: its Kane energy 2|p|²/m is under 0.01 eV. No transition at that point up to 3.0 eV higher has a mean Kane energy of 1 eV.", "Direct absorption that is under 1 per μm, but can still matter in a thick piece, begins at the least direct gap of 2.72 eV.", "The polarisations' onsets lie close together: their spread, from where one reaches 1 per μm to where all do, is 0.05 eV.", "Up to 10 eV, the mean ε₂, smoothed by 0.1 eV, has peaks of 1.1 at 4.0 eV, 0.77 at 5.7 eV and 3.5 at 9.3 eV.", "The mean index rises by 0.0253 from 656 to 486 nm, for an Abbe number of 27.3, which doesn't count, since the crystal absorbs at or near those wavelengths.", "Sunlight (AM1.5G) offers 4.7 mA/cm² above the band gap of 2.63 eV, of which a film 500 nm thick on a mirror, with no reflection at its front, absorbs 0.8 by direct transitions. With only the radiative loss of a perfect absorber with that gap, a film's efficiency would be 1.7%. That is as uncertain as the absorption near the edge.", "The shift exceeds the gap that it corrects, so the strength of the absorption near the edge is uncertain. Where that absorption is strong, the index is uncertain too, even at long wavelengths. In a magnet one shift for all transitions is crude, and those within an ion's own shell, which colour many such crystals, are missing.", "The remaining notes are on the crystal's structure and ground state.", "The crystal's relaxation moved far from the starting structure.", "The crystal's relaxation began in space group P-3m1 with 15 atoms in the primitive cell, and didn't keep that symmetry.", "The magnetic order is undecided, since the lowest states are too close to rank with confidence. The spins lie 7.3 Å or more apart and hardly couple, so they would be paramagnetic at all but the lowest temperatures."]}, "run_times": {"this_property": ["HSE06 single point with band energies (15 atoms, 18 k-points, bands at 6 k-points, spin-polarised): 42 s on 16 vCPUs (Intel Xeon).", "r²SCAN+rVV10 single point with independent-particle optics (15 atoms, 90 k-points, 149 bands, k·p interpolation between the k-points, spin-polarised): 72 s on 16 vCPUs (Intel Xeon).", "r²SCAN+rVV10 single point with independent-particle optics (15 atoms, 90 k-points, 1 k-point for the optics, 34 empty bands, spin-polarised): 25 s on 16 vCPUs (AMD EPYC).", "Together these used 37 vCPU-minutes."]}}